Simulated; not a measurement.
{"formula": "CuCrRuO6", "space_group": "Cc", "property": "altermagnetism and spin splitting", "method": {"name": "r²SCAN+U (U = 3 eV on Cu and 1 eV on Cr)", "program": "dft", "known_error": "Its classing of a given order agreed with a second analysis for all 137 antiferromagnets in our tests, and r²SCAN overstated the largest splitting by 40% in the one metal that we set against photoemission (Yang et al., arXiv:2405.12575)."}, "notes": ["These values belong to the calculated collinear order, which may well not be the real one, and another order would have others.", "In the calculated order, spins are opposed in all of the Cr–Ru pairs at 2.86 Å and in all of the Cr–Cu pairs at 3.42 Å. The real crystal's pattern can be another.", "The remaining notes are on the crystal's structure and ground state.", "A non-collinear magnetic order, of which none was calculated, may be lower.", "r²SCAN+U can choose the wrong magnetic order, or give one to a crystal that really has none.", "Where Cu is beyond divalent, the gap and the moments can be false: r²SCAN with a U gave both to LaCuO₃, whose films are paramagnetic metals (Wang et al., arXiv:2504.07369, 2025).", "With a U, an order of the d orbitals can distort a crystal far more than it really does."], "caution": "The crystal's structure or ground state is in some doubt; see the notes after the results.", "structure": {"cell": {"a": 5.12, "b": 8.263, "c": 8.803, "beta": 94.01}, "sites": [["Cu", "4a", 0, 0.0029, 0], ["Cr", "4a", 0.0006, 0.3229, 0.739], ["Ru", "4a", 0.0041, 0.3312, 0.2583], ["O", "4a", 0.1272, 0.4979, 0.6373], ["O", "4a", 0.1536, 0.17, 0.6329], ["O", "4a", 0.1654, 0.1794, 0.1284], ["O", "4a", 0.3413, 0.3205, 0.3726], ["O", "4a", 0.3422, 0.3292, 0.8664], ["O", "4a", 0.3756, 0.0018, 0.3643]], "relaxed_in": "r²SCAN+U (U = 3 eV on Cu and 1 eV on Cr)", "starting_structure": "a calculated one from the Alexandria database"}, "values": {"is_altermagnet": true, "largest_spin_moment_within_a_sphere_μB": 1.6, "wave_type": "d", "mean_splitting_in_the_top_1_eV_of_filled_states_eV": 0.025, "mean_splitting_in_the_bottom_1_eV_of_empty_states_eV": 0.058, "largest_splitting_in_those_filled_states_eV": 0.111, "is_clearly_below_other_sorts_of_order": false, "best_other_order_less_best_altermagnet_meV_per_magnetic_atom": 0.2}, "ground_state": {"method": "r²SCAN+U", "program": "dft", "energy_above_hull_meV_per_atom": 120, "magnetic_order": "antiferromagnetic"}, "notes_on_the_results": {"notes": ["It is an altermagnet, of d-wave type. No translation or inversion takes one spin's atoms to the other's, but a glide reflection does. So the two spins' bands are split, with a sign that changes across two surfaces through Γ. Of the orders that were searched, the best that isn't an altermagnet lies within 1 meV per Cu or Cr or Ru atom of it, which is too close to rank. That compares the best order of each sort on the structure and k-points of the search's rougher runs, and so leaves out what each gains by relaxing. An order that alternates from cell to cell is no altermagnet. For each of the 5 distinct ways to double the cell, the one that is most like this order was also run, with no atom moved from this order's own relaxed structure. The lowest of those, which alternates across the (1 1 −1) planes, lies 5.1 meV per Cu or Cr or Ru atom higher. The energy that is given for the best other order counts the lowest of the doubled cells too.", "The splittings leave out spin–orbit coupling, and are between each band and the same band of the other spin at its k-point. A mean splitting is over a mesh of 1,009 k-points that is skewed to keep off the planes where symmetry allows no splitting. The largest splitting found in the top 1 eV of the filled states is 0.11 eV, between −0.61 and −0.50 eV from the valence top, at a point near k = (0.43, 0.3, 0.33). Bands are paired in order of energy, which understates a splitting where they cross. Here k is in the reciprocal axes of the conventional cell.", "Its class and wave type belong to the distorted crystal, and can be others in space group P-31c, with which the relaxation began.", "The remaining notes are on the crystal's structure and ground state.", "The crystal's relaxation began in space group P-31c with 18 atoms in the primitive cell, and didn't keep that symmetry.", "Against the structure on which the magnetic orders were first compared, the lowest one's relaxation shifts atoms by up to 0.10 Å.", "The crystal has moments on Ru, which has no U, and in our tests on such compounds so narrow a gap in r²SCAN+U was typically a seventh of HSE06's.", "The ground state leaves out spin–orbit coupling, which is strong on Ru, and can change or remove the moments, and with them the order and any gap."]}, "run_times": {"this_property": ["r²SCAN+U single point with band energies (18 atoms, 216 k-points, bands at 504 k-points, spin-polarised): 2.8 min on 16 vCPUs (Intel Xeon).", "r²SCAN+U single point, 6 runs (spin-polarised): from 51 s (18 atoms, 128 k-points) to 1.9 min (36 atoms, 64 k-points) on 16 vCPUs (Intel Xeon), summing to 7.0 min.", "Together these used 2.6 vCPU-hours."]}}